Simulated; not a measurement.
{"film": "amorphous In–Ga–Sn oxide (In:Ga:Sn = 4:1:1)", "defect": "a proton", "series": "Protons in whole cells of amorphous oxides, from film to film", "method": "Plane-wave PAW DFT in our DFT code, at the one k-point (¼, ¼, ¼) and at the film's own fixed lattice. r²SCAN found the structures, with the middle of a smooth cutoff at 330 eV in the searches and then at 540 eV. HSE06, DD-PBE0 and HISS are single points at those structures, at 510 eV. DD-PBE0 has 1/ε∞ = 0.254 of exact exchange, by the film's calculated ε∞, and HISS is a double range-separated hybrid. An even number of electrons was relaxed without spin, and then tested for a lower magnetic state in r²SCAN, but not in the hybrids. \"HSE06, relaxed\" has each structure converged again in HSE06. The search alone was at the k-point (½, ½, ½). A site is named by the metals about its O in the perfect film. The proton was relaxed from three starts on every O, and from more on the lower ones, with no anneal of the film. The hydride was relaxed in holes throughout the cell, and again about the lowest. A minimum or a hop wasn't kept if its atoms that move over 0.5 Å are 20 or more, and form a chain across the cell, and so join their own images. A glass can relax for good when it's disturbed. So at low or limiting minima the defect was undone and the film relaxed, and any gain of over 0.05 eV was added back there, and at each minimum that is nearer to that film than to the first. That test can miss a gain, so a low site may still owe some of its depth to one. It can also find a gain that a form hadn't taken, which puts that form too high. At −1, H was also searched throughout the cell as a hydroxyl beside two electrons that metals trap, mostly by drawing two metals together as the O between them made way, or by making room for a lone pair on any Sn, Sb or Ge. That search was at (¼, ¼, ¼), and passed over any form whose undoing left the glass itself lower. Each such form has its own correction for images. It had no hops, so how fast it arises is unknown. The table's energies are r²SCAN single points at 540 eV on the search's structures. An O's lowest minimum may also be one that the search for hops came upon, and the low sites were searched hardest. The cell's lowest were relaxed again at 540 eV. A formation energy has the Fermi level at the same method's conduction edge, with the atoms at rest, counts O from ½O₂ and H from ½H₂, and has Kumagai and Oba's correction for a charge's images, as the mean over the cell's converged structures at that charge. The level is the Fermi level at which the lowest forms that were found at the two charges tie, wherever they lie in the cell. It's counted from that edge, so one in the gap is negative. Lengths, charges and harmonic wavenumbers are r²SCAN's. A metal counts as bonded to O and to H within 2.65 and 2.45 Å for In, 2.35 and 2.2 Å for Ga and 2.6 and 2.35 Å for Sn. A bond to O is broken or made if it passes that by 0.15 Å on both sides.", "film's_making": "The film is modelled by 6 cubic and periodic cells of 155 atoms, with no surface and no hydrogen of their own. They're fully oxidised (In at +3, Ga at +3, Sn at +4), so no cation dopes them, and they have no carriers. A learned potential cooled each from a melt, at 30 K/ps from 1,900 to 700 K, at no pressure. Its cations began mixed at random, and cells so small can't show whether they would separate. r²SCAN relaxed the cells to zero pressure, though a cube keeps a shear stress, mostly of 1 to 2 GPa, and aged them: it put a vacancy (neutral, and +2) or a proton at each O, or a hydride beside each metal atom, relaxed, undid that and relaxed again, and kept forms that were over 0.04 eV lower with no O–O or metal–metal bond. A wider search can still find lower ones. A sputtered or ALD film isn't made so, and its structure may differ.", "known_errors": "The following tests are of the same methods in amorphous In–Ga–Zn oxides, and not in this film. In six cells of different compositions, r²SCAN's search for the proton went on with more starts at every O and about 70% more hops, which lowered the lowest site in one, by 0.06 eV. An anneal by a learned potential, of 32 ps at up to 900 K, then led to a deeper site in two, by 0.12 and 0.18 eV (9 and 15% of the long-range barrier), or in all six, by up to 0.5, if changes that span the cell count. None of those cells was of lowered density. Some of a site's depth in a hybrid may be a gain of the film's that r²SCAN lacks. The remaining tests were of defects at single sites in such films. Forms in five compositions were relaxed again in cells eight times as large, in r²SCAN at the lower cutoff and with no new search. Some bare vacancies then gave their electrons to the band, and fell by 0.4 to 1.5 eV (30% of r²SCAN's gap or more), so the small cell can hold forms that a film wouldn't. They were all three neutral ones whose filled level lay within 0.3 eV of the conduction edge, three of 13 from there to 0.7, and seven of nine at +1 within 0.6, but none of 13 deeper forms. With electrons kept at the defect, 39 levels moved by 0.05 eV (root mean square; 4% of that gap), and 81 formation energies by 0.06, but 20 others, in which more than five atoms move over 0.5 Å, by 0.18 (15%). At the same structures, 16 r²SCAN levels differed in VASP by 0.04 eV, and 40 formation energies by 0.07 (root mean squares; 3 and 5% of the gap). From each method's conduction edge, 29 levels lay on average 0.57 eV higher in r²SCAN than in the RPA with G₀W₀'s edge, and 0.40 higher in HSE06 (19 and 14% of G₀W₀'s gap). DD-PBE0's and HISS's differed from the RPA's by 2 and 5% of it (root mean squares), though their gaps are 17% wider. Those tests were made before the hydroxyl was searched at −1. With about twice the starts its energy stayed within 0.05 eV at 17 of 24 sites, fell at six, by up to 0.3 eV (about 25% of r²SCAN's gap), and rose at one, by 0.4. A site then also starts from the whole cell's other minima, which lowered about one in eight, by a median of 0.3 eV and up to 1.2. Others may be missed by as much. In cells eight times as large, 20 forms with two electrons trapped beside one H were relaxed again too. Five of the nine whose filled level lay over r²SCAN's conduction edge or within 0.3 eV of it gave them to the band, but none of 11 deeper ones. With their electrons kept, their levels moved by 0.05 eV (root mean square; 3% of r²SCAN's gap). With the hydroxyl, 13 r²SCAN levels differed in VASP by 0.02 eV (2% of the gap), and 11 lay on average 0.57 eV over the RPA's, HSE06's 0.36 over, DD-PBE0's 0.04 under and HISS's 0.06 over (19, 12, 1 and 2% of G₀W₀'s gap). The correction for images puts its whole charge at the H, which by a model of two point charges lowers its level by about 0.02 eV.", "lab_check": "Nothing that this method gives for defects in this film has been checked against measurements. Against six measured amorphous oxides with Sn or Mg, HSE06's gaps were on average 31% too narrow, and HISS's and DD-PBE0's 12 and 15% off (root mean squares). What follows is of the same method in oxides of In, Ga and Zn alone. We found no measured thermodynamic level or formation energy of this defect in an amorphous film, so those and their trends with composition are unchecked. r²SCAN and HSE06 make H a shallow donor in crystalline ZnO, In₂O₃ and β-Ga₂O₃, as H or muonium is observed to be, while DD-PBE0 and HISS put its (+1/−1) level 0.3 eV under β-Ga₂O₃'s conduction edge. In dense amorphous InGaZnO₄ each method makes the lowest H⁺ stabler than the lowest H⁻ up to the conduction edge, in all eight cells, and in HSE06 no neutral atom was stable at any of 58 sites, as measured carriers and muons imply. A hydroxyl beside two trapped electrons, which was searched after that check, is stabler than the cell's lowest H⁺ at the edge in one of them in DD-PBE0 and HISS, and in none in r²SCAN or HSE06. With no bar set, H⁻'s filled level there (at the 50 or so sites where it stood out from the valence band) was on average 27% shallower in HSE06 than a measured state that grows with H but may be OH's, and 3 to 6% deeper in HISS and DD-PBE0. Five of hydrogen's harmonic wavenumbers in crystalline ZnO and In₂O₃ were 5.3% from measured ones in r²SCAN (root mean square, with the stretches' anharmonicity taken out), which just misses our bar of 5%. HSE06's gap of amorphous InGaZnO₄ is 21% under measured ones, and DD-PBE0's and HISS's are 8 to 9% over.", "cell": {"name": "cell 1", "atoms": "In40 Ga10 Sn10 O95", "side_Å": 12.58, "film's_density_g/cm³": 6.61, "defects_per_cm³": "5e+20"}, "table_in_r²SCAN": {"columns": "the O and its metals; and at its lowest minimum, H's distances to that O and to the next in Å, the furthest move of an atom of the film in Å, and the energy. Energies are in eV, over the table's lowest.", "rows": ["60 In3 0.974 2.69 0.5 0.42", "61 In3 1.017 1.66 0.9 0.40", "62 In4 0.970 2.00 0.5 0.71", "63 InSn2 0.990 1.88 0.5 0.96", "64 In3Ga 1.020 1.54 0.8 1.08", "65 In4 0.990 1.83 0.7 0.95", "66 In2Ga 0.987 1.84 0.4 0.71", "67 In4 1.002 1.62 0.4 0.00", "68 In3Sn 0.978 1.77 0.6 1.72", "69 In3Sn 1.058 1.44 1.2 0.57", "70 In2Ga 0.967 2.66 0.2 0.79", "71 In4 1.014 1.57 0.8 1.17", "72 InSn2 1.010 1.61 0.3 1.04", "73 In3Sn 0.980 2.04 0.6 0.84", "74 In2Sn2 1.000 1.68 0.4 0.37", "75 In2Sn 0.974 2.29 0.4 1.16", "76 InGa3 0.989 1.75 0.4 1.48", "77 In2Ga 0.989 1.91 0.4 1.04", "78 InGaSn 1.009 1.68 0.5 0.94", "79 In3Sn 1.005 1.71 0.8 1.04", "80 In2GaSn 0.998 1.77 0.6 1.90", "81 In2Sn 0.985 1.75 1.0 0.10", "82 InGaSn 0.965 2.44 0.3 1.14", "83 InGaSn 1.002 1.68 0.6 0.72", "84 In2Ga 0.986 1.81 0.6 1.20", "85 In3Sn 1.018 1.62 0.7 1.49", "86 In2Sn 0.983 2.07 1.0 0.70", "88 In4 0.995 1.77 0.9 0.22", "89 In2GaSn 1.004 1.63 0.3 1.31", "90 In3Sn 0.991 1.85 0.3 1.45", "91 In4 0.970 2.11 0.3 1.59", "92 In3Ga 1.009 1.66 0.4 0.96", "93 GaSn2 0.977 2.38 0.5 1.02", "94 In4 0.974 2.05 0.5 1.19", "95 In3Ga 1.017 1.57 0.4 1.88", "96 In2Sn 0.992 1.79 0.9 1.07", "97 GaSn 1.008 1.56 0.7 0.66", "98 In2Sn2 0.974 2.18 0.9 1.33", "99 In2Ga 1.008 1.64 0.5 0.98", "100 In2Ga 1.018 1.46 0.9 0.37", "101 In3Sn 0.976 2.08 0.6 1.43", "102 InGaSn 1.056 1.40 0.9 1.12", "103 In2Ga 1.002 1.72 0.5 0.93", "104 In2Sn 1.041 1.46 1.0 0.13", "105 In2Ga 0.995 1.83 0.9 0.46", "106 In2GaSn 1.009 1.61 0.5 1.37", "107 In3 0.975 2.26 0.2 0.48", "108 InGa2 1.054 1.49 0.5 0.62", "109 In2Sn 1.060 1.50 1.0 0.54", "110 InGaSn 1.053 1.44 0.4 1.00", "111 InSn2 0.978 2.09 0.2 1.05", "112 In3Sn 1.011 1.59 0.3 1.61", "114 In4 0.979 1.87 1.0 0.40", "115 In2Sn 1.056 1.44 0.5 0.15", "117 In2Ga 0.983 1.88 0.5 0.14", "118 In2GaSn 0.995 1.68 0.9 0.80", "119 In3Ga 1.053 1.41 0.7 0.78", "120 InGa2 1.000 1.77 1.0 0.98", "121 In2Sn 0.973 2.46 0.4 0.84", "122 In3 0.991 1.82 0.9 0.70", "123 In2Sn 0.994 1.67 0.8 0.61", "124 In4 1.037 1.56 1.1 0.82", "125 In3Sn 1.010 1.53 0.4 0.76", "126 In4 0.989 1.93 0.4 1.49", "128 InGaSn 1.022 1.59 0.6 0.72", "129 In3 1.051 1.44 0.9 0.18", "130 In2GaSn 0.989 1.81 0.5 1.39", "131 In3Sn 0.980 1.98 0.5 1.75", "132 In2GaSn 1.011 1.52 0.6 2.18", "133 In4 0.997 1.64 1.5 0.68", "134 In4 0.995 1.61 0.8 0.02", "135 In3Sn 0.987 1.73 0.3 1.75", "136 InGaSn 0.983 1.97 0.6 0.82", "137 In3Sn 0.986 1.89 0.8 1.32", "138 In3 1.114 1.26 0.5 0.45", "139 InGaSn 0.995 1.69 1.0 0.74", "140 In2Ga 0.968 2.50 0.9 1.29", "141 In3Ga 0.995 1.70 0.9 0.56", "142 In3 0.967 2.14 0.9 0.79", "143 InGaSn 0.984 2.03 0.4 1.02", "144 Ga2Sn 0.967 2.35 0.4 1.28", "145 In2GaSn 0.996 1.71 0.5 1.65", "146 In2Ga 1.006 1.57 0.4 0.45", "147 In3 0.979 2.10 0.4 0.38", "149 InGaSn2 1.003 1.73 0.3 1.55", "150 In3Sn 1.014 1.65 0.5 0.98", "151 In2Ga 1.000 1.65 0.3 0.44", "152 In4 0.976 2.12 0.5 0.83", "153 In4 1.001 1.72 0.4 2.01", "154 In2Sn2 0.972 2.05 0.3 1.26"], "mean_eV": 0.94, "standard_deviation_eV": 0.48, "mean_by_metals_eV": {"In3": "0.47 at 8 sites", "In2Sn": "0.59 at 9 sites", "In2Ga": "0.73 at 12 sites", "In4": "0.86 at 14 sites", "InGaSn": "0.91 at 9 sites", "In2Sn2": "0.99 at 3 sites", "InSn2": "1.01 at 3 sites", "In3Ga": "1.05 at 5 sites", "In3Sn": "1.29 at 13 sites", "In2GaSn": "1.51 at 7 sites"}}, "O_on_which_no_minimum_was_kept": {"In2Sn": 3, "In4": 1, "In3Sn": 1}, "cell's_gap_eV": {"r²SCAN": 1.23, "HSE06": 2.22, "DD-PBE0": 2.95, "HISS": 3.2, "HSE06, relaxed": 2.28}, "lowest_at_charge_+1": [{"site": "O 67 (In4)", "its_metals_in_the_perfect_film_(and_how_many_O_each_has)": "In at 2.07 Å (6 O), In at 2.15 Å (6 O), In at 2.34 Å (6 O), In at 2.49 Å (6 O)", "hydrogen_is": "a hydroxyl", "hydrogen": [{"nearest_O_Å": 1.002, "next_O_Å": 1.62, "between_those_O_Å": 2.62, "nearest_O's_metals": "In at 2.16 Å (6 O), In at 2.21 Å (6 O), In at 2.60 Å (7 O)", "Bader_charge_e": 0.62}], "H's_wavenumbers_cm⁻¹": [2970, 1160, 1039], "film's_change": {"furthest_move": "O by 0.41 Å", "bonds_broken": "1 In–O", "bonds_made": "1 In–O"}, "atoms_within_3.5_Å_xyz": "H 0.00 0.00 0.00; O 0.29 0.23 0.93; O -0.63 -0.49 -1.42; O -0.53 2.39 -0.88; O -0.37 -2.48 0.71; O 1.94 1.05 -1.41; In 1.34 -1.58 1.64; Sn -0.05 1.14 -2.39; In 1.98 1.57 0.95; In -1.73 -1.17 1.74; O -2.95 0.31 -0.05; In -0.11 -2.52 -1.61; In -2.02 2.15 0.55; O 2.99 -0.59 0.61; O -1.97 0.93 2.34; Ga 2.95 -0.55 -1.28; O 2.05 -2.11 -1.67; In -2.82 -0.42 -2.00", "formation_energy_eV": {"r²SCAN": -1.63, "HSE06": -1.49, "DD-PBE0": -1.17, "HISS": -1.12, "HSE06, relaxed": -1.45}}, {"site": "O 134 (In4)", "its_metals_in_the_perfect_film_(and_how_many_O_each_has)": "In at 2.14 Å (5 O), In at 2.15 Å (5 O), In at 2.22 Å (6 O), In at 2.31 Å (6 O)", "hydrogen_is": "a hydroxyl", "hydrogen": [{"nearest_O_Å": 0.994, "next_O_Å": 1.62, "between_those_O_Å": 2.6, "nearest_O's_metals": "In at 2.12 Å (6 O), In at 2.17 Å (5 O)", "Bader_charge_e": 0.62}], "H's_wavenumbers_cm⁻¹": [3100, 1151, 885], "film's_change": {"furthest_move": "In by 0.85 Å", "move_over_0.5_Å": "3 In and 1 O", "bonds_broken": "3 In–O", "bonds_made": "1 In–O"}, "atoms_within_3.5_Å_xyz": "H 0.00 0.00 0.00; O -0.13 -0.98 -0.09; O 0.39 1.56 -0.16; In 1.75 -1.88 0.27; In 0.10 1.49 -2.29; In -1.08 -1.65 -1.92; O -2.23 1.24 1.38; Sn -1.21 2.71 0.44; In 2.50 1.82 0.00; O 2.97 -0.22 0.84; O -1.81 2.15 -1.42; O -0.46 -0.20 -3.19; O 2.28 -1.48 -1.74; In -3.34 -0.07 0.11; O -2.64 -2.01 -0.61", "formation_energy_eV": {"r²SCAN": -1.6, "HSE06": -1.52, "DD-PBE0": -1.2, "HISS": -1.2, "HSE06, relaxed": -1.45}}, {"site": "O 104 (In2Sn)", "its_metals_in_the_perfect_film_(and_how_many_O_each_has)": "Sn at 2.00 Å (6 O), In at 2.03 Å (4 O), In at 2.37 Å (6 O)", "hydrogen_is": "a hydroxyl", "hydrogen": [{"nearest_O_Å": 1.041, "next_O_Å": 1.46, "between_those_O_Å": 2.49, "nearest_O's_metals": "In at 2.09 Å (4 O), Sn at 2.15 Å (6 O)", "Bader_charge_e": 0.64}], "H's_wavenumbers_cm⁻¹": [2296, 1363, 1089], "film's_change": {"furthest_move": "In by 1.00 Å", "move_over_0.5_Å": "2 In", "bonds_broken": "2 In–O", "bonds_made": "2 In–O"}, "atoms_within_3.5_Å_xyz": "H 0.00 0.00 0.00; O -0.47 0.11 0.92; O 0.72 0.03 -1.27; In -1.01 -1.79 1.60; Sn -1.74 1.83 0.70; O -1.80 -1.05 -1.77; O 0.07 2.74 0.36; In 0.21 1.92 -2.17; In 2.77 0.34 -0.90; In 0.08 -1.53 -2.55; O 2.68 0.75 1.29; In 1.19 2.04 1.96; O -1.79 2.19 -1.48; O -3.21 0.65 0.10; O 1.15 -2.93 -1.34", "formation_energy_eV": {"r²SCAN": -1.5, "HSE06": -1.26, "DD-PBE0": -0.94, "HISS": -0.76, "HSE06, relaxed": -1.2}}], "lowest_H⁻_at_charge_−1,_from_161_starts": [{"hydrogen_is": "H on metal", "hydrogen": [{"nearest_O_Å": 2.487, "its_metals": "Sn at 1.72 Å (4 O), In at 2.41 Å (6 O)", "Bader_charge_e": -0.37}], "H's_wavenumbers_cm⁻¹": [1793, 856, 694], "film's_change": {"furthest_move": "O by 1.10 Å", "move_over_0.5_Å": "4 O, 1 In and 1 Ga", "bonds_broken": "2 In–O and 2 Sn–O", "bonds_made": "2 In–O and 1 Ga–O"}, "atoms_within_3.5_Å_xyz": "H 0.00 0.00 0.00; Sn -0.76 -1.17 -1.01; In 0.08 0.57 2.34; O 1.84 -0.46 -1.61; O -1.59 1.51 1.39; In 2.25 -1.31 0.20; O -0.70 -1.42 2.10; O -2.54 -0.15 -0.76; O 2.17 0.37 1.55; O 0.54 -2.63 -0.38; O -0.75 1.82 -1.89; O 1.29 2.48 -0.16; Sn -2.33 1.86 -0.40; In 1.71 1.58 -1.95; O -0.52 -1.01 -3.07", "formation_energy_eV": {"r²SCAN": 1.22, "HSE06": 1.17, "DD-PBE0": 0.84, "HISS": 0.83, "HSE06, relaxed": 1.13}}, {"hydrogen_is": "H on metal", "hydrogen": [{"nearest_O_Å": 2.422, "its_metals": "In at 1.87 Å (5 O), In at 1.98 Å (6 O)", "Bader_charge_e": -0.46}], "H's_wavenumbers_cm⁻¹": [1426, 1051, 691], "film's_change": {"furthest_move": "O by 0.64 Å", "move_over_0.5_Å": "1 O", "bonds_broken": "1 In–O"}, "atoms_within_3.5_Å_xyz": "H 0.00 0.00 0.00; In -0.42 0.51 1.75; In 0.39 -1.91 -0.33; O 1.12 -0.41 -2.11; Ga 0.28 1.21 -2.13; O -1.35 1.72 -1.37; O -1.82 -1.78 -0.50; O -0.01 -1.69 1.98; O 0.30 2.51 0.99; In -2.65 0.13 -1.11; O -2.63 0.29 1.16; O 1.66 0.50 2.38; O 2.46 -1.92 0.11; O 2.98 1.01 -0.09; Sn 2.28 2.15 1.50; O 1.34 2.69 -1.76", "formation_energy_eV": {"r²SCAN": 1.36, "HSE06": 1.26, "DD-PBE0": 0.94, "HISS": 0.86, "HSE06, relaxed": 1.2}}], "level_(+1/−1)_with_H⁻_alone_at_−1,_from_the_conduction_edge_eV": {"r²SCAN": 1.42, "HSE06": 1.34, "DD-PBE0": 1.02, "HISS": 1.01, "HSE06, relaxed": 1.29}, "methods_agree_on_its_sign": true, "lowest_hydroxyls_beside_two_trapped_electrons_at_charge_−1,_from_364_starts": [{"hydrogen_is": "a hydroxyl", "hydrogen": [{"nearest_O_Å": 0.981, "next_O_Å": 1.96, "between_those_O_Å": 2.87, "nearest_O's_metals": "In at 2.29 Å (5 O), In at 2.31 Å (6 O), In at 2.31 Å (6 O)", "Bader_charge_e": 0.59}], "trapped_electrons": {"of_the_highest_filled_level": "In with 5 O has 16% (and gains 0.45 e), Sn with 5 O has 15% (and gains 0.62 e)", "closest_of_those_metals": "In–Sn at 2.71 Å, against 3.02 in the perfect film"}, "H's_wavenumbers_cm⁻¹": [3439, 1045, 780], "film's_change": {"furthest_move": "O by 1.84 Å", "move_over_0.5_Å": "2 O", "bonds_broken": "1 In–O and 1 Sn–O", "bonds_made": "2 In–O"}, "atoms_within_3.5_Å_xyz": "H 0.00 0.00 0.00; O -0.79 -0.48 0.34; O 1.19 1.54 -0.14; O 1.11 -1.28 -1.86; Ga 1.89 1.11 1.54; O -0.95 0.62 -2.44; In -1.06 0.36 2.46; In -2.59 0.48 -0.74; Sn -0.06 2.29 -1.59; In -0.56 -2.67 1.02; O -1.70 2.35 -0.31; O 2.68 -0.52 1.29; Sn -0.73 -1.65 -2.51; O 1.01 0.42 3.01; In 2.72 -1.69 -0.51; O 1.54 -2.85 0.96; O -0.54 -1.72 2.96; O -0.77 -3.22 -1.08", "formation_energy_eV": {"r²SCAN": 0.26, "HSE06": 0.03, "DD-PBE0": -0.3, "HISS": -0.42, "HSE06, relaxed": -0.06}, "notes": ["Here, in r²SCAN, the highest filled level lies over the conduction edge or within 0.3 eV of it, so in a larger cell the band may take its electrons."]}, {"hydrogen_is": "a hydroxyl", "hydrogen": [{"nearest_O_Å": 0.988, "next_O_Å": 1.67, "between_those_O_Å": 2.61, "nearest_O's_metals": "In at 2.07 Å (4 O), In at 2.19 Å (5 O)", "Bader_charge_e": 0.61}], "trapped_electrons": {"of_the_highest_filled_level": "Sn with 4 O has 26% (and gains 1.03 e)"}, "H's_wavenumbers_cm⁻¹": [3223, 1227, 818], "film's_change": {"furthest_move": "O by 3.29 Å", "move_over_0.5_Å": "4 O and 1 Sn", "bonds_broken": "2 In–O and 2 Sn–O", "bonds_made": "3 In–O and 1 Ga–O"}, "atoms_within_3.5_Å_xyz": "H 0.00 0.00 0.00; O -0.61 -0.38 -0.68; O 1.26 0.12 1.08; In -1.48 1.22 -1.66; Sn 2.14 -1.52 0.02; In -0.87 -2.48 -0.12; In -0.06 0.06 2.68; O -1.54 1.40 1.71; O -0.85 -1.83 1.92; O 2.79 0.19 -1.18; In 2.39 1.84 0.90; O -0.82 2.97 -0.94", "formation_energy_eV": {"r²SCAN": 0.57, "HSE06": 0.48, "DD-PBE0": 0.16, "HISS": 0.29, "HSE06, relaxed": 0.42}, "notes": ["The film doesn't go back once this form is undone, but in r²SCAN stays 1.64 eV over where it began, which could hide a gain of its own."]}], "that_level_with_the_lower_of_H⁻_and_a_hydroxyl_beside_two_trapped_electrons_eV": {"r²SCAN": 0.94, "HSE06": 0.77, "DD-PBE0": 0.45, "HISS": 0.39, "HSE06, relaxed": 0.7}, "methods_agree_on_that_one's_sign": true, "note_on_it": "In r²SCAN it rests on a shallow trap, whose electrons the band may take in a larger cell.", "notes": ["The defect was undone at 60 minima of charge +1, and the film gained under 0.05 eV at each."], "run_times": ["rough r²SCAN relaxations of a search, in our DFT code, 173 runs (155 to 156 atoms): 93 to 1,860 s each on 4 vCPUs (AMD EPYC, AMD EPYC 9755, Intel Xeon).", "r²SCAN single points at the search's sites, with the search for lower states, in our DFT code, 5 runs (156 atoms): 9 to 127 s each on one H100.", "r²SCAN relaxation and single point, in our DFT code, 13 runs (155 to 156 atoms): 141 to 792 s each on 8 vCPUs (AMD EPYC, AMD EPYC 9755, Intel Xeon).", "single points in HSE06, DD-PBE0, HISS, with the search for lower states, in our DFT code, 32 runs (155 to 156 atoms): 36 to 67 s each on one H100.", "HSE06 relaxation and single point, in our DFT code, 12 runs (155 to 156 atoms): 21 to 31 s each on one H100.", "single points in r²SCAN, HSE06, DD-PBE0, HISS, with the search for lower states, in our DFT code (155 atoms): 106 s on one H100.", "single points in HSE06, with the search for lower states, in our DFT code (155 atoms): 34 s on one H100.", "the whole cell's rough r²SCAN force constants, by finite differences, in our DFT code, 28 runs (156 atoms): 107 to 192 s each on one H100.", "r²SCAN saddle search and single point, in our DFT code, 20 runs (156 atoms): 180 to 918 s each on 8 vCPUs (AMD EPYC, AMD EPYC 9755, Intel Xeon).", "HSE06 saddle search and single point, in our DFT code, 18 runs (156 atoms): 27 to 42 s each on one H100.", "the molecule H₂ in each method, in our DFT code (2 atoms): 42 s on one H200.", "r²SCAN force constants by finite differences, in our DFT code, 11 runs (156 atoms): 296 to 1,031 s each on 8 vCPUs (AMD EPYC, Intel Xeon)."]}